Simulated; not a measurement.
{"formula": "Ti2Pd2In", "space_group": "P4_2/mnm", "property": "relaxed structure and formation energy", "method": {"name": "r²SCAN", "program": "dft", "known_error": "On alloys and other crystals with few anions or none in our tests, it missed measured formation enthalpies by 0.05 eV per atom and volumes by 1.5% on average. Its competing phases and elements may have used any of our builds. Put on one zero, their energies agreed within 0.13 meV per atom in nine of ten, but about one magnetic run in fifty ended in another state."}, "notes": ["A learned potential took the relaxation's first steps, and DFT finished it. No distortion of lower symmetry was looked for, except any that an order of spins or orbitals brings, so the crystal may be unstable against one.", "The hull is built from a list of measured and predicted phases of these elements, in the same method. Most of those were relaxed by a learned potential and then loosely by DFT, which in a few left the potential's cell as it was.", "In our tests the cohesive energies of 22 transition metals missed by 0.4 eV per atom on average, and a compound carries its elements' errors in proportion.", "The states at the Fermi level are averaged over about 0.1 eV.", "A label such as Ti1 counts that element's sites, in the structure's order.", "The formation energy is relative to ω-Ti (lower in r²SCAN than its usual form), fcc Pd (ferromagnetic in r²SCAN, unlike the real metal; the moments lower that metal by about 10 meV per Pd atom) and tetragonal In."], "caution": "Some of these results are doubtful; see the notes after them.", "values": {"formation_energy_eV_per_atom": -0.544, "energy_above_hull_meV_per_atom": 0, "cohesive_energy_eV_per_atom": 4.54, "band_gap_eV": 0.0, "states_at_fermi_level_per_eV_per_atom": 0.67, "unenhanced_sommerfeld_coefficient_mJ_per_K2_per_mol_of_atoms": 1.59, "density_g_per_cm3": 8.3, "volume_Å3_per_atom": 16.94, "magnetic_order": "none", "dimensions_of_bonding": 3, "is_polar": false, "nearest_neighbours_Å": {"Ti–Pd": 2.62, "Pd–In": 2.84}, "neighbours": {"Ti1": "6 Pd (2 at 2.65 and 4 at 2.73 Å), 3 Ti (1 at 3.07 and 2 at 3.25 Å) and 4 In at 3.20 Å", "Ti2": "6 Pd (2 at 2.62 and 4 at 2.71 Å), 4 In at 3.10 Å and 2 Ti at 3.25 Å", "Pd": "6 Ti at 2.62 to 2.73 Å, 2 Pd at 2.69 and 2.83 Å and 2 In at 2.84 Å", "In": "4 Pd at 2.84 Å, 8 Ti (4 at 3.10 and 4 at 3.20 Å) and 2 In at 3.23 Å"}, "lowest_mixture_of_other_formulas": [{"formula": "Pd2TiIn", "space_group": "Fm-3m", "share_of_atoms": 0.5, "formation_energy_eV_per_atom": -0.619, "structure_is_from": "the Materials Project"}, {"formula": "Ti2Pd", "space_group": "I4/mmm", "share_of_atoms": 0.3, "formation_energy_eV_per_atom": -0.453, "structure_is_from": "the Materials Project"}, {"formula": "Ti3Pd2In3", "space_group": "P-62m", "share_of_atoms": 0.2, "formation_energy_eV_per_atom": -0.451, "structure_is_from": "OQMD"}], "energy_above_that_mixture_meV_per_atom": -8}, "structure": {"cell": {"a": 7.245, "c": 6.453}, "sites": [["Ti", "4f", 0.1496, 0.1496, 0], ["Ti", "4g", 0.3162, 0.6838, 0], ["Pd", "8j", 0.3688, 0.3688, 0.2191], ["In", "4d", 0, 0.5, 0.25]], "relaxed_in": "r²SCAN", "before_relaxation": {"source": "a guess, made by putting other elements into another crystal's structure, and relaxing or resizing it with learned potentials", "space_group": "P4_2/mnm", "cell": {"a": 7.241, "c": 6.455}, "sites": [["Ti", "4f", 0.1489, 0.1489, 0], ["Ti", "4g", 0.3143, 0.6857, 0], ["Pd", "8j", 0.3693, 0.3693, 0.2183], ["In", "4d", 0, 0.5, 0.25]]}}, "notes_on_the_results": {"notes": ["Learned potentials relaxed some other structures of this formula and put them higher, and DFT didn't calculate them, so one may still be lower. The nearest is in space group P4/mbm, and is estimated to lie about 5 meV per atom higher.", "The relaxed crystal is itself among the listed phases, one built by analogy with a form of Ti₂Ni₂In.", "No lower state came from starting with parallel or opposed spins."]}, "run_times": {"relaxation_and_ground_state": ["The learned potential PET-MAD, first guess at the structure, which DFT may not use (20 atoms): 10 s on 4 vCPUs (Intel Xeon).", "r²SCAN single point, 7 runs (20 atoms): from 20 s (96 k-points, light settings) to 60 s (96 k-points, spin-polarised, light settings) on 4 vCPUs (Intel Xeon), summing to 4.3 min.", "r²SCAN single point, 6 runs: from 13 s (20 atoms, 250 k-points) to 97 s (40 atoms, 75 k-points, spin-polarised, light settings) on 16 vCPUs, summing to 3.6 min.", "r²SCAN relaxation (20 atoms, 108 k-points, 5 steps): 10 s on 16 vCPUs (AMD EPYC).", "r²SCAN single point with band energies (20 atoms, 128 k-points, bands at 85 k-points): 20 s on 16 vCPUs (AMD EPYC).", "Together these used 84 vCPU-minutes."]}}